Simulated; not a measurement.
{"formula": "KLu5Se8", "space_group": "C2/m", "property": "spin–orbit splittings at the band edges", "method": {"name": "r²SCAN with spin–orbit coupling", "program": "dft", "known_error": "In our tests on 11 semiconductors with no atom heavier than tellurium, r²SCAN's split-off energies were typically 5% under the measured ones (in Carrier and Wei, arXiv:cond-mat/0403409), while its gaps are usually too narrow, and its spin splittings have had only one test against measurement (Sakano et al., arXiv:1205.3005)."}, "notes": ["The bands, and so the gap, were made self-consistent with spin–orbit coupling, with no atom moved.", "The crystal has an inversion, which with time reversal keeps every level twofold, so no band's spins are split.", "Coordinates of k are in the reciprocal axes of the conventional cell.", "The remaining notes are on the crystal's structure and ground state.", "The gap in r²SCAN+rVV10 is typically 20 to 30% too narrow, by our tests."], "values": {"r²SCAN_gap_without_the_coupling_eV": 1.93, "r²SCAN_gap_with_the_coupling_eV": 1.81, "valence_top_at": "Γ", "conduction_bottom_at": "zone-boundary point k = (1, 0, 0)", "valence_split_off_energy_eV": 0.4, "valence_spin_splitting_meV": 0, "valence_spin_splitting_coefficient_α_eV_Å": 0, "conduction_spin_splitting_meV": 0, "conduction_spin_splitting_coefficient_α_eV_Å": 0}, "structure": {"cell": {"a": 20.598, "b": 4.015, "c": 9.724, "beta": 104.5}, "sites": [["K", "2a", 0, 0, 0], ["Lu", "2d", 0, 0.5, 0.5], ["Lu", "4i", 0.1545, 0, 0.4525], ["Lu", "4i", 0.2032, 0, 0.8431], ["Se", "4i", 0.0776, 0, 0.6528], ["Se", "4i", 0.2692, 0, 0.3518], ["Se", "4i", 0.3336, 0, 0.0023], ["Se", "4i", 0.4206, 0, 0.6979]], "relaxed_in": "r²SCAN+rVV10", "starting_structure": "a calculated one from the Open Quantum Materials Database"}, "ground_state": {"method": "r²SCAN+rVV10", "program": "dft", "energy_above_hull_meV_per_atom": 28, "magnetic_order": "none"}, "notes_on_the_results": {"notes": ["Without the coupling, the valence edge at Γ has three levels within 181 meV. With it, the second pair of levels there lies 108 meV lower than the first, and the third 478 meV lower. That fits one threefold level which the crystal field has split, with a split-off energy of 402 meV, though the levels' orbitals weren't examined.", "Without the coupling, the conduction edge isn't a threefold level that lies clear of the other bands, so it gets no split-off energy."]}, "run_times": {"this_property": ["r²SCAN single point (14 atoms, 24 k-points): 16 s on 4 vCPUs (Intel Xeon).", "r²SCAN single point (14 atoms, 108 k-points): 49 s on 16 vCPUs (Intel Xeon).", "r²SCAN single point with band energies (14 atoms, 24 k-points, bands at 77 k-points): 23 s on 16 vCPUs (Intel Xeon).", "r²SCAN single point with band energies, 2 runs (14 atoms, 24 k-points): 17 s (bands at 10 k-points) and 24 s (bands at 21 k-points) on 4 vCPUs (Intel Xeon).", "r²SCAN+SOC single point with band energies (14 atoms, 24 k-points, with a search for the band edges over many further k-points): 40 s on 16 vCPUs (Intel Xeon).", "Together these used 34 vCPU-minutes."]}}